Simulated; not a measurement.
{"formula": "C17H12ClNO5", "space_group": "P-1", "property": "Bader charges", "method": {"name": "r²SCAN+rVV10, with Bader's analysis of the density", "program": "our DFT code", "known_error": "In our tests on over 100 crystals, our DFT code's and VASP's mean charges of an element differed by 0.01 e in the median, and by about 0.3 e at most, in perchlorates, where our DFT code's match a calculation with all the electrons."}, "notes": ["Sites are numbered by element in the order of the structure's list, and are given only where an element's atoms differ by 0.05 e or more.", "A Bader charge is not an oxidation state: in a salt it's usually smaller, and in an alloy it also counts how the atoms share the space.", "Our own script averages the atoms' charges, and gives any maximum of the density on a bond between two like atoms of a non-metal or metalloid to those atoms.", "The remaining notes are on the crystal's structure and ground state.", "In a crystal of molecules, the gap in r²SCAN+rVV10 was typically 35 to 45% narrower than by G₀W₀ in our tests."], "structure": {"cell": {"a": 6.871, "b": 9.658, "c": 11.924, "alpha": 111.46, "beta": 95.31, "gamma": 96.6}, "sites": [["C", "2i", 0.0037, 0.292, 0.1452], ["C", "2i", 0.0346, 0.6693, 0.4385], ["C", "2i", 0.0414, 0.3044, 0.3607], ["C", "2i", 0.0919, 0.6873, 0.5566], ["C", "2i", 0.1226, 0.1676, 0.0906], ["C", "2i", 0.1688, 0.3367, 0.5954], ["C", "2i", 0.2216, 0.7736, 0.1735], ["C", "2i", 0.2372, 0.3578, 0.7225], ["C", "2i", 0.2426, 0.314, 0.3936], ["C", "2i", 0.2663, 0.7119, 0.7314], ["C", "2i", 0.2632, 0.6293, 0.1127], ["C", "2i", 0.3031, 0.3282, 0.5124], ["C", "2i", 0.3208, 0.085, 0.9336], ["C", "2i", 0.3565, 0.8786, 0.2691], ["C", "2i", 0.4383, 0.5892, 0.1491], ["C", "2i", 0.4262, 0.3084, 0.7526], ["C", "2i", 0.469, 0.1633, 0.6948], ["H", "2i", 0.0935, 0.4013, 0.1649], ["H", "2i", 0.1233, 0.7193, 0.9215], ["H", "2i", 0.1376, 0.6624, 0.3737], ["H", "2i", 0.0854, 0.8062, 0.1456], ["H", "2i", 0.1612, 0.5481, 0.036], ["H", "2i", 0.2491, 0.0392, 0.8393], ["H", "2i", 0.3474, 0.3082, 0.3301], ["H", "2i", 0.3291, 0.993, 0.3132], ["H", "2i", 0.3262, -0.0038, 0.9688], ["H", "2i", 0.4589, 0.3342, 0.5417], ["H", "2i", 0.4688, 0.1448, 0.9419], ["H", "2i", 0.4732, 0.4773, 0.103], ["O", "2i", 0.1371, 0.0634, 0.1221], ["O", "2i", 0.1438, 0.4188, 0.8045], ["O", "2i", 0.2065, 0.1936, 0.0026], ["O", "2i", 0.2797, 0.6982, 0.6131], ["O", "2i", 0.4076, 0.7217, 0.8034], ["N", "2i", 0.0704, 0.7117, 0.7469], ["Cl", "2i", 0.2927, 0.0247, 0.5845]], "relaxed_in": "r²SCAN+rVV10", "starting_structure": "a measured one from the Crystallography Open Database"}, "values": {"mean_charges_e": {"C": 0.38, "H": 0.09, "O": -1.19, "N": -1.31, "Cl": -0.25}, "charges_of_unlike_sites_e": {"C1": 0.36, "C2": 0.04, "C3": 0.41, "C4": 0.45, "C5": 1.7, "C6": -0.02, "C7": -0.02, "C8": 1.02, "C9": 0.02, "C10": 2.08, "C11": -0.03, "C12": -0.01, "C13": 0.41, "C14": 0.01, "C15": -0.03, "C16": -0.02, "C17": 0.03, "H1": 0.11, "H2": 0.12, "H3": 0.1, "H4": 0.1, "H5": 0.08, "H6": 0.05, "H7": 0.12, "H8": 0.1, "H9": 0.08, "H10": 0.07, "H11": 0.07, "H12": 0.1, "O1": -1.23, "O2": -1.18, "O3": -1.15, "O4": -1.14, "O5": -1.24}, "mean_basin_volumes_Å3": {"C": 9.2, "H": 6.3, "O": 16.4, "N": 10.8, "Cl": 29.9}}, "ground_state": {"method": "r²SCAN+rVV10", "program": "our DFT code", "energy_above_hull_meV_per_atom": 265, "magnetic_order": "none"}, "notes_on_the_results": {"notes": ["The remaining notes are on the crystal's structure and ground state.", "Its volume ends 8% smaller than in the measured structure from which it began. The calculation leaves out thermal and zero-point expansion."]}, "run_times": {"this_property": ["Our DFT code, r²SCAN+rVV10 single point with Bader charges (72 atoms, 60 k-points): 78 s on 16 vCPUs (Intel Xeon)."]}}